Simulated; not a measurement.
{"formula": "VCuGe2", "space_group": "P4/nmm", "property": "optical response and colour of a metal", "method": {"name": "r²SCAN", "program": "dft", "known_error": "In our tests on 21 metals, its reflectance near 633 nm missed the measured one by 4 percentage points in the median, but by 19 to 28 in copper, TiN and AuAl₂, and in an earlier test by 38 in VN."}, "notes": ["The spectrum is that of independent particles, without local fields or spin–orbit coupling. The free electrons' damping isn't calculated, but taken as 0.1 eV. The transitions between bands are smeared by 0.1 eV, and their lifetimes, which would smooth peaks and dips, are left out.", "A reflectance is a flat surface's at normal incidence, and the colour is that of its mirror reflection in daylight. They and ε are means over polarisations. The film is free-standing and has that mean ε, and the sunlight is AM1.5G. The sphere is far smaller than the wavelength, and a value for a range is a mean over photon energy. The dip is the lowest clear local minimum from 390 to 750 nm, and its place is only rough.", "r²SCAN puts the filled d bands of Cu too high, so any transitions from them begin too low, in a true metal by some tenths of an eV.", "The lowest plasmon is taken as the first energy at which ε₁ rises through zero with an ε₂ under 2, or under 5 if that zero is sharp. The strongest peak of energy loss can lie far higher. Over 8 eV ε₁ often grazes zero, so the plasmon can be many eV wide, and another zero could have counted. Its energy hasn't been tested against measurement."], "structure": {"origin_choice": 2, "cell": {"a": 3.591, "c": 8.632}, "sites": [["V", "2c", 0.25, 0.25, 0.2766], ["Cu", "2a", 0.75, 0.25, 0], ["Ge", "2b", 0.75, 0.25, 0.5], ["Ge", "2c", 0.25, 0.25, 0.8066]], "relaxed_in": "r²SCAN", "starting_structure": "a calculated one from the Open Quantum Materials Database"}, "values": {"unscreened_plasma_energy_of_free_electrons_eV": 1.52, "least_unscreened_plasma_energy_over_polarisations_eV": 1.45, "polarisation_of_plasmon_and_onset": "along c", "lowest_plasmon_eV": 19.15, "interband_onset_eV": null, "reflectance_percent": {"450 nm": 49, "550 nm": 56, "633 nm": 56, "650 nm": 57}, "permittivity_at_633_nm": {"ε1": 8.7, "ε2": 29}, "dip_in_reflectance": {"wavelength_nm": 430, "reflectance_percent": 48}, "interband_ε2": {"0.5 eV": 29, "0.75 eV": 31, "1 eV": 24, "1.25 eV": 28, "1.5 eV": 36, "2 eV": 29, "3 eV": 19, "5 eV": 12}, "colour_CIELAB": {"L*": 79, "a*": -2, "b*": 5, "C*": 5}, "sunlight_absorbed_by_an_opaque_piece_percent": 45, "daylight_through_a_10_nm_film_percent": 16, "width_of_hyperbolic_range_eV": 0.0, "absorption_of_a_small_sphere_in_water_um2_per_um3": {"400 to 700 nm": 9.6, "700 to 1350 nm": 2.5}, "mean_interband_ε2_from_800_to_2500_nm": 29}, "ground_state": {"method": "r²SCAN", "program": "dft", "energy_above_hull_meV_per_atom": 66, "magnetic_order": "none"}, "notes_on_the_results": {"notes": ["The free electrons' plasma energy is 1.52 eV (1.4 across c and 1.7 along c). The plasmon is given for light polarised along c, where the crystal conducts best. That polarisation's ε₁ first rises through zero at 0.24 eV, but with an ε₂ of 38 that is too damped to count as a plasmon. The lowest zero that is sharp, or has little loss, is the plasmon at 19.15 eV.", "Up to 8 eV, the mean ε₂ of the transitions between bands has local peaks of 33 at 0.6 eV, 37 at 1.6 eV and 24 at 3.4 eV. For light polarised along c, the ε₂ of the transitions between bands is already over 1 at 0.3 eV, the lowest energy that is looked at, so no onset is given. A clear window, in which it stays under 1 just above the plasmon, is looked for only where the plasmon lies under 5 eV.", "At 633 nm, depending on the polarisation, it reflects 55% across c and 58% along c, a contrast of 3 points.", "The absorption of a small sphere of it in water has no strong, clear peak between 0.5 and 5 eV, but rises to 41 μm² per μm³ by 5 eV. The sphere's plasmon needs ε₁ near −3.5 and a small ε₂.", "From 2.21 eV to 2.40 eV, ε₁ is negative for one polarisation and positive for another, and that is the widest of several such stretches. But to count as hyperbolic it has to be larger in size than ε₂ in both, and no such range is 0.05 eV wide. Within that stretch it comes nearest at 2.28 eV, where ε is 8.9 + 26i across c and −1.6 + 27i along c."]}, "run_times": {"this_property": ["r²SCAN single point with independent-particle optics (8 atoms, 576 k-points, 106 bands, k·p interpolation between the k-points): 58 s on 4 vCPUs (AMD EPYC)."]}}